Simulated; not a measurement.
{"formula": "Ba3Bi2(PO4)4", "space_group": "C2/c", "property": "phonon spectrum", "method": {"name": "harmonic phonons by finite displacements in r²SCAN", "program": "The DFT code for the forces and phonopy 4.13 for the interpolation, with our own scripts for the force constants and sums", "known_error": "In our tests of r²SCAN on insulators without moments, the highest optical frequency at Γ, without any longitudinal shift, was typically 1.3% from the measured one (91 crystals) and the entropy at 298 K 1.2% (62), with nine in ten within about 6 and 4%, but one soft polar mode was 30% too low."}, "notes": ["The force constants are from frozen waves at 6 distinct wavevectors, on a superlattice that is at least 17 Å across.", "The LO–TO splitting is from Born charges and ε∞ found by perturbation theory with r²SCAN.", "The optical frequencies at Γ are without the shift of the longitudinal modes.", "The sums over the modes are given whether or not the crystal survives to each temperature, and leave out anharmonicity and thermal expansion.", "An instability between the calculated wavevectors could be missed, as could a weak one to a uniform strain.", "The Debye temperature is that of a Debye spectrum with the same mean frequency, and can lie far from the usual one, which rests on the sound waves.", "The dispersion's lines are in the reciprocal axes of the conventional cell, and run from Γ up to the wave that doubles the primitive cell. A point with * is interpolated, which is least sure for the lowest branches, and can make a real mode imaginary. At ζ = 0 the longitudinal modes have their shift for that direction. Only the lowest and the highest modes are listed, and … stands for the rest.", "Wavevectors q are in the reciprocal axes of the conventional cell.", "The vibrations are calculated without spin–orbit coupling, which can shift them with such heavy atoms.", "The remaining notes are on the crystal's structure and ground state.", "With spin–orbit coupling a gap in r²SCAN is usually too narrow, so it needn't be nearer the real one than the gap without."], "caution": "The crystal's structure or ground state is in some doubt; see the notes after the results.", "values": {"has_imaginary_modes": false, "highest_frequency_cm-1": 1183, "optical_frequencies_at_gamma_cm-1": [38, 44, 46, 57, 60, 64, 65, 65, 66, 69, 70, 76, 77, 77, 82, 85, 86, 88, 92, 95, 97, 99, 101, 102, 103, 108, 108, 111, 111, 117, 118, 122, 126, 128, 129, 132, 133, 136, 141, 145, 148, 150, 150, 153, 155, 157, 158, 158, 162, 166, 170, 173, 175, 185, 190, 191, 206, 207, 208, 210, 210, 223, 224, 225, 227, 257, 259, 261, 267, 267, 273, 278, 281, 282, 287, 382, 383, 385, 386, 396, 401, 402, 408, 423, 428, 434, 439, 471, 475, 494, 506, 528, 528, 533, 533, 536, 536, 539, 545, 552, 554, 554, 557, 559, 559, 568, 572, 584, 587, 593, 598, 600, 609, 613, 629, 879, 880, 892, 897, 903, 906, 906, 907, 913, 913, 916, 918, 931, 933, 967, 977, 994, 1004, 1007, 1007, 1036, 1037, 1046, 1055, 1097, 1100, 1116, 1139, 1142, 1143, 1162, 1166], "highest_longitudinal_frequency_at_gamma_cm-1": 1183, "frequencies_at_zone_boundary_cm-1": {"q = (1, 0, 0)": [27, 28, 35, 40, 43, 53, 54, 56, 56, 57, 66, 68, 70, 72, 76, 76, 77, 85, 86, 89, 90, 92, 94, 95, 97, 101, 104, 106, 107, 111, 112, 114, 116, 119, 123, 126, 127, 130, 131, 136, 137, 140, 142, 143, 145, 157, 158, 158, 159, 160, 160, 169, 170, 170, 172, 174, 188, 193, 201, 204, 205, 206, 212, 212, 222, 225, 226, 231, 261, 262, 264, 265, 269, 272, 278, 281, 284, 291, 381, 384, 385, 387, 398, 399, 402, 406, 421, 431, 431, 441, 471, 475, 498, 503, 528, 528, 532, 533, 535, 537, 544, 546, 553, 553, 554, 556, 559, 562, 569, 569, 583, 588, 593, 598, 599, 614, 626, 628, 878, 881, 894, 895, 905, 905, 906, 908, 913, 914, 916, 918, 931, 933, 971, 972, 1000, 1007, 1010, 1010, 1038, 1040, 1042, 1053, 1106, 1110, 1125, 1139, 1141, 1144, 1164, 1179], "q = (1/2, 1/2, 0)": [35, 36, 42, 44, 53, 54, 55, 61, 62, 63, 67, 68, 71, 72, 74, 74, 80, 83, 86, 87, 90, 92, 97, 98, 100, 100, 102, 103, 105, 109, 112, 112, 116, 120, 120, 122, 126, 131, 131, 133, 136, 139, 142, 144, 147, 152, 153, 155, 156, 156, 160, 163, 164, 168, 177, 181, 182, 191, 195, 198, 201, 207, 221, 224, 225, 230, 238, 249, 257, 259, 264, 266, 270, 272, 277, 282, 286, 288, 386, 386, 388, 391, 394, 397, 400, 404, 426, 429, 433, 436, 473, 473, 497, 501, 529, 529, 531, 531, 536, 541, 543, 548, 553, 554, 555, 557, 561, 564, 568, 569, 582, 588, 595, 599, 606, 611, 624, 627, 879, 883, 892, 893, 905, 906, 906, 908, 916, 916, 920, 925, 932, 933, 970, 974, 996, 1006, 1010, 1012, 1032, 1042, 1051, 1063, 1099, 1112, 1113, 1135, 1151, 1156, 1166, 1180], "q = (1, 0, 1/2)": [35, 35, 47, 47, 48, 48, 58, 58, 63, 63, 67, 67, 72, 72, 77, 77, 81, 81, 86, 86, 92, 92, 95, 95, 102, 102, 104, 104, 108, 108, 110, 110, 122, 122, 126, 126, 127, 127, 132, 132, 137, 137, 147, 147, 152, 152, 152, 152, 158, 158, 161, 161, 173, 173, 184, 184, 193, 193, 202, 202, 205, 205, 222, 222, 232, 232, 236, 236, 243, 243, 266, 266, 270, 270, 277, 277, 283, 283, 380, 380, 382, 382, 401, 401, 406, 406, 432, 432, 434, 434, 488, 488, 490, 490, 532, 532, 535, 535, 539, 539, 544, 544, 551, 551, 557, 557, 561, 561, 568, 568, 590, 590, 592, 592, 610, 610, 621, 621, 892, 892, 895, 895, 907, 907, 910, 910, 914, 914, 916, 916, 953, 953, 959, 959, 1005, 1005, 1007, 1007, 1040, 1040, 1048, 1048, 1115, 1115, 1121, 1121, 1152, 1152, 1156, 1156], "q = (1/2, 1/2, 1/2)": [38, 41, 43, 44, 50, 52, 55, 56, 58, 64, 65, 65, 68, 69, 70, 74, 75, 77, 81, 87, 87, 97, 97, 98, 99, 100, 103, 107, 107, 111, 114, 115, 116, 118, 126, 126, 127, 128, 136, 140, 140, 141, 145, 146, 150, 150, 151, 154, 157, 158, 163, 166, 168, 170, 176, 179, 183, 183, 197, 200, 202, 204, 224, 225, 226, 227, 245, 246, 251, 254, 267, 269, 270, 270, 274, 277, 277, 279, 381, 382, 383, 385, 398, 400, 403, 404, 430, 433, 433, 436, 483, 488, 488, 492, 533, 533, 534, 534, 539, 539, 545, 546, 551, 552, 558, 559, 562, 562, 568, 568, 588, 591, 592, 598, 604, 610, 623, 624, 890, 890, 892, 892, 903, 904, 905, 905, 916, 917, 922, 923, 950, 953, 956, 960, 999, 1000, 1006, 1007, 1046, 1051, 1052, 1055, 1099, 1112, 1119, 1126, 1150, 1155, 1160, 1167], "q = (0, 0, 1/2)": [40, 40, 49, 49, 50, 50, 54, 54, 63, 63, 67, 67, 75, 75, 78, 78, 79, 79, 88, 88, 89, 89, 91, 91, 101, 101, 104, 104, 105, 105, 112, 112, 118, 118, 126, 126, 128, 128, 136, 136, 142, 142, 146, 146, 148, 148, 150, 150, 158, 158, 163, 163, 172, 172, 184, 184, 192, 192, 201, 201, 208, 208, 223, 223, 234, 234, 238, 238, 245, 245, 268, 268, 270, 270, 277, 277, 282, 282, 380, 380, 382, 382, 398, 398, 407, 407, 428, 428, 438, 438, 484, 484, 494, 494, 533, 533, 533, 533, 539, 539, 545, 545, 550, 550, 557, 557, 563, 563, 568, 568, 589, 589, 596, 596, 604, 604, 622, 622, 892, 892, 894, 894, 904, 904, 913, 913, 914, 914, 918, 918, 949, 949, 973, 973, 997, 997, 1005, 1005, 1047, 1047, 1053, 1053, 1099, 1099, 1128, 1128, 1150, 1150, 1156, 1156]}, "dispersion_cm-1": {"(ζ, 0, 0)": {"ζ = 0": [0, 0, 0, 38, 44, 46, 57, 60, 64, 65, 66, 66, 69, 70, 77, 77, 77, "…", 1139, 1142, 1143, 1166, 1177], "ζ = 1/2*": [18, 18, 28, 38, 44, 49, 54, 56, 60, 61, 68, 69, 70, 72, 73, "…", 1139, 1142, 1144, 1165, 1178], "ζ = 1": [27, 28, 35, 40, 43, 53, 54, 56, 56, 57, 67, 68, 70, 72, 76, "…", 1139, 1141, 1144, 1164, 1179]}, "(0, ζ, 0)": {"ζ = 0": [0, 0, 0, 38, 44, 46, 57, 60, 65, 65, 66, 66, 69, 70, 76, 77, 77, "…", 1139, 1143, 1162, 1166, 1183], "ζ = 1/2*": [34, 37, 38, 50, 52, 55, 55, 58, 62, 64, 68, 68, 71, 72, 73, "…", 1135, 1150, 1158, 1165, 1181], "ζ = 1": [27, 28, 35, 40, 43, 53, 54, 56, 56, 57, 67, 68, 70, 72, 76, "…", 1139, 1141, 1144, 1164, 1179]}, "(0, 0, ζ)": {"ζ = 0": [0, 0, 0, 38, 44, 53, 57, 60, 64, 65, 66, 66, 69, 70, 77, 77, 77, "…", 1139, 1142, 1143, 1163, 1166], "ζ = 1/4*": [22, 29, 37, 43, 48, 53, 53, 59, 60, 65, 66, 69, 69, 73, 77, "…", 1136, 1144, 1147, 1158, 1164], "ζ = 1/2": [40, 40, 49, 49, 50, 50, 54, 54, 63, 63, 67, 67, 75, 75, 78, 78, 79, 79, 88, 88, 89, 89, 91, 91, 101, 101, 104, 104, 105, 105, "…", 1053, 1053, 1099, 1099, 1128, 1128, 1150, 1150, 1156, 1156]}}, "density_of_states": {"bin_width_cm-1": 100, "percent_of_modes": [17, 23, 12, 4, 7, 14, 3, 0, 3, 9, 5, 5]}, "mean_frequency_cm-1": 424, "mean_frequency_by_element_cm-1": {"Ba": 98, "Bi": 100, "P": 627, "O": 476}, "debye_temperature_of_the_mean_frequency_K": 814, "widest_gap_cm-1": 249, "branch_groups": [{"branches": 78, "range_cm-1": [0, 295], "kinetic_energy_percent": {"O": 51, "Ba": 23, "Bi": 15, "P": 10}}, {"branches": 8, "range_cm-1": [379, 409], "kinetic_energy_percent": {"O": 98}}, {"branches": 4, "range_cm-1": [421, 441], "kinetic_energy_percent": {"O": 98}}, {"branches": 4, "range_cm-1": [471, 507], "kinetic_energy_percent": {"O": 97}}, {"branches": 16, "range_cm-1": [528, 573], "kinetic_energy_percent": {"O": 76, "P": 24}}, {"branches": 8, "range_cm-1": [582, 629], "kinetic_energy_percent": {"O": 81, "P": 18}}, {"branches": 16, "range_cm-1": [878, 983], "kinetic_energy_percent": {"O": 76, "P": 24}}, {"branches": 4, "range_cm-1": [994, 1015], "kinetic_energy_percent": {"O": 61, "P": 39}}, {"branches": 4, "range_cm-1": [1031, 1063], "kinetic_energy_percent": {"O": 63, "P": 37}}, {"branches": 8, "range_cm-1": [1097, 1183], "kinetic_energy_percent": {"O": 56, "P": 44}}], "zero_point_energy_meV_per_atom": 78.9, "vibrational_free_energy_meV_per_atom": {"50 K": 78, "100 K": 76, "200 K": 63, "298 K": 44, "600 K": -49, "1000 K": -226}, "vibrational_entropy_J_per_K_mol_atoms": {"50 K": 2.8, "100 K": 7.7, "200 K": 15.9, "298 K": 22.2, "600 K": 36.2, "1000 K": 48.0}, "isochoric_heat_capacity_J_per_K_mol_atoms": {"50 K": 4.9, "100 K": 9.4, "200 K": 14.4, "298 K": 17.5, "600 K": 22.0, "1000 K": 23.8}, "isochoric_specific_heat_at_298_K_J_per_g_K": 0.362, "mean_on_site_force_constant_N_per_m": {"Ba": 94, "Bi": 205, "P": 983, "O": 310}, "rms_displacement_along_one_axis_at_298_K_Å": {"Ba": 0.099, "Bi": 0.099, "P": 0.089, "O": 0.12}, "rms_displacement_along_one_axis_at_0_K_Å": {"Ba": 0.039, "Bi": 0.034, "P": 0.043, "O": 0.064}, "rms_displacement_by_axis_at_298_K_Å": {"Ba": {"a": 0.099, "b": 0.091, "c": 0.1}, "Bi": {"a": 0.088, "b": 0.098, "c": 0.106}, "P": {"a": 0.097, "b": 0.081, "c": 0.086}, "O": {"a": 0.127, "b": 0.111, "c": 0.121}}}, "structure": {"cell": {"a": 20.474, "b": 8.804, "c": 8.739, "beta": 109.99}, "sites": [["Ba", "4e", 0, 0.0548, 0.25], ["Ba", "8f", 0.2166, 0.0622, 0.7744], ["Bi", "8f", 0.0812, 0.4418, 0.6843], ["P", "8f", 0.1112, 0.2127, 0.9876], ["P", "8f", 0.1447, 0.3061, 0.4508], ["O", "8f", 0.0651, 0.319, 0.4031], ["O", "8f", 0.0737, 0.0889, 0.0467], ["O", "8f", 0.0795, 0.3736, -0.0034], ["O", "8f", 0.0949, 0.1934, 0.7987], ["O", "8f", 0.1695, 0.4263, 0.3517], ["O", "8f", 0.1733, 0.358, 0.6347], ["O", "8f", 0.1708, 0.1485, 0.4386], ["O", "8f", 0.1896, 0.2079, 0.0731]], "relaxed_in": "r²SCAN", "starting_structure": "a measured one from the Crystallography Open Database"}, "ground_state": {"method": "r²SCAN", "program": "dft", "energy_above_hull_meV_per_atom": 0, "magnetic_order": "none"}, "notes_on_the_results": {"notes": ["The zone's boundary is listed only where a wave doubles the cell. The softest mode there has 65% of its kinetic energy on Bi, 15% on O and 14% on Ba, and moves the atoms mostly along c. Bi moves furthest.", "The remaining notes are on the crystal's structure and ground state.", "The ground state's band edges weren't searched for again with spin–orbit coupling, so its gap with that may be too wide.", "Without spin–orbit coupling, a wide gap in r²SCAN of an oxide of Bi is typically within about 10% of the measured edge of absorption."]}, "run_times": {"this_property": ["r²SCAN single point, 341 runs: from 18 s (50 atoms, 32 k-points) to 4.2 min (100 atoms, 16 k-points) on 16 vCPUs, summing to 8.7 h.", "r²SCAN DFPT permittivity and Born charges with their ground state (50 atoms, 16 k-points, further k-points of its own for the field's response): 57 s on 16 vCPUs (AMD EPYC).", "phonopy, phonon spectrum and thermal properties from given force constants (50 atoms): 64 s on 4 vCPUs (Intel Xeon).", "phonopy, phonon density of states from given force constants (50 atoms): 17 s on 4 vCPUs (Intel Xeon).", "phonopy, phonon dispersion from given force constants (50 atoms): 3 s on 4 vCPUs (Intel Xeon).", "Together these used 140 vCPU-hours."]}}